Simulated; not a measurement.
{"material": "I4₁/amd Mo₂N(100) on Pmmn Cu₃Al(001)", "family": "joints between two conductors", "design": {"substrate": "Cu3Al", "film": "Mo2N", "fit": 1}, "method": "One abrupt interface between two stoichiometric slabs in vacuum, at 0 K, with the film strained to the substrate. Indices are on the axes of each space group's standard setting. Each crystal was relaxed beforehand in r²SCAN+rVV10 in VASP. The learned potential PET-MAD ranked its faces and endings, and with D3 chose the arrangement, and but for magnetic metals and some other magnets set the film's thinning and inner displacements and each slab's far face, which DFT holds as they are. r²SCAN+rVV10 in our DFT code (PAW, 480 eV, dipole correction) relaxed up to 6 Å on each side of the interface, and the same atoms of each slab alone, for up to three pairs of endings. The values are those of the pair with the highest work of separation less the cost of its two cuts, which is the potential's less what the bare slabs gain in DFT.", "check_against_measurements": {"summary": "The works were compared with published values for 30 pairs. The 6 pairs of solid elements, whose values rest on estimated surface energies, were 0.27 J/m² off (root mean square), but the 24 of a metal on a carbide, nitride or boride, mostly measured as liquid drops and then raised by 28% (the median by which the solid metals' calculated surface energies exceed their liquids' measured surface tensions), were 1.3 J/m² too high on average, and their differences hardly beat predicting none (1.15 against 1.26 J/m²). The work functions of 41 faces, nearly all of elements, were 0.31 eV off, and 0.11 eV too low on average. Works between other compounds, and the distance, are unchecked. About a fifth of the library was added after this comparison: most of its magnets, ordered alloys and semimetals, every crystal of over 24 atoms, and those with Pr, Nd or a noble gas.", "properties": {"work of separation": {"bar": "missed, with an error in a change of 1.18 J/m², against a bar of 0.45 and 1.44 for predicting no change", "least_change_taken_as_resolved": "1.45 J/m²"}, "contact potential": {"bar": "missed, with an error in a change of 0.41 eV, against a bar of 0.30 and 0.82 for predicting no change", "least_change_taken_as_resolved": "0.45 eV"}}}, "warnings": ["Nothing tests how far the two crystals would react in time, or whether this interface could be grown. Other faces, endings or oxygen contents can give very different values."], "substrate": {"formula": "Cu3Al", "space_group": "Pmmn", "lattice_lengths_A": [4.175, 5.096, 4.498], "face": "(001)", "cells_in_the_ending": 1, "outer_planes_before_relaxing": "Cu₂, CuAl at 0.8 Å, CuAl at 2.3 Å", "on_the_relaxed_bare_face": "each element's outermost atom lies at a depth of 0.0 Å for Cu and 0.5 Å for Al", "bare_work_function_eV": 4.83}, "film": {"formula": "Mo2N", "space_group": "I4_1/amd", "lattice_lengths_A": [4.255, 4.255, 7.913], "face": "(100)", "cells_in_the_ending": 1, "outer_planes_before_relaxing": "Mo₄N₂, Mo₄N₂ at 2.1 Å", "on_the_relaxed_bare_face": "each element's outermost atom lies at a depth of 0.0 Å for N and 0.3 Å for Mo", "note": "The lattice lengths are the unstrained crystal's, and the bare levels the strained film's.", "bare_work_function_eV": 4.14}, "fit": "2 cells of Mo₂N(100) on 3 of Cu₃Al(001), with [010] along [100], in 63.8 Å² and 144 atoms; the film is strained by −1.9% and −3.4% in the plane and +2.1% along its normal", "values": {"work_of_separation_J_per_m2": 2.94, "shortest_distance_across_A": 2.19, "contact_potential_eV": -0.69}, "standard_errors": {}, "definitions": {"work_of_separation_J_per_m2": "The energy to part the interface into two relaxed slabs, with the film still strained.", "shortest_distance_across_A": "The shortest distance between an atom of the substrate and one of the film.", "contact_potential_eV": "The film's work function less the substrate's, on the bare faces that join."}, "search": ["the learned potential PET-MAD, with D3's dispersion, relaxed 32 placings of 2 pairs of endings, and has a work of separation of 3.16 J/m² for this one", "Cu₃Al ends, before relaxing and in one cell of its face, in Cu₂, CuAl at 0.8 Å, CuAl at 2.3 Å", "Mo₂N ends, before relaxing and in one cell of its face, in Mo₄N₂, Mo₄N₂ at 2.1 Å"], "other_endings": ["in the same DFT with Cu₃Al ending in CuAl, Cu₂ at 0.8 Å, Cu₂ at 2.2 Å, which ranks 0.14 J/m² behind: contact potential −0.42 eV and work of separation 2.82 J/m², with a bare work function of 4.57 eV for Cu₃Al and N–Al nearest across (its joined cell's furthest atom, of Cu, moved 0.68 Å)"], "bonding": "shortest distance across 2.19 Å (N–Cu, the film's atom first); contacts within 1.17 times their covalent radii and 0.7 Å of both atoms' shortest: N–Cu 3.1 per nm² at 2.19 Å, Mo–Cu 28.2 per nm² at 2.50–3.07 Å, Mo–Al 9.4 per nm² at 2.79–3.15 Å", "structure": {"cell_A": [[4.175, 0.0, 0.0], [0.0, 15.288, 0.0], [0.0, 0.0, 38.4]], "symbols": "Cu Cu Cu Al Al Cu Cu Cu Cu Cu Cu Al Al Cu Cu Cu Cu Cu Cu Al Al Cu Cu Cu Cu Cu Cu Al Al Cu Cu Cu Cu Cu Cu Al Al Cu Cu Cu Cu Cu Cu Al Al Cu Cu Cu Cu Cu Cu Al Al Cu Cu Cu Cu Cu Cu Al Al Cu Cu Cu Cu Cu Cu Al Al Cu Cu Cu Mo Mo Mo Mo N N Mo Mo Mo Mo N N Mo Mo Mo Mo N N Mo Mo Mo Mo N N Mo Mo Mo Mo N N Mo Mo Mo Mo N N Mo Mo Mo Mo N N Mo Mo Mo Mo N N Mo Mo Mo Mo N N Mo Mo Mo Mo N N Mo Mo Mo Mo N N Mo Mo Mo Mo N N", "substrate_atoms": 72, "positions_from_the_learned_potential_A": [[2.09, 1.26, 6.79], [2.09, 3.83, 6.79], [4.18, 15.29, 7.39], [4.17, 2.55, 7.31], [2.09, 15.29, 8.93], [2.09, 2.55, 8.95], [4.18, 1.28, 9.64], [4.17, 3.81, 9.64], [2.09, 1.28, 11.12], [2.09, 3.82, 11.12], [0.0, 0.0, 11.85], [0.0, 2.55, 11.86], [2.09, 0.0, 13.31], [2.09, 2.55, 13.33], [0.0, 1.24, 14.07], [4.17, 3.82, 14.04], [2.09, 1.23, 15.56], [2.08, 3.8, 15.54], [0.0, 0.01, 16.42], [4.17, 2.49, 16.18], [2.08, 0.0, 18.35], [2.08, 2.5, 17.78], [4.17, 1.46, 18.63], [4.16, 3.84, 18.1], [2.09, 6.36, 6.79], [2.09, 8.93, 6.79], [4.18, 5.09, 7.39], [4.17, 7.64, 7.31], [2.09, 5.1, 8.93], [2.09, 7.64, 8.95], [4.18, 6.38, 9.64], [4.17, 8.91, 9.64], [2.09, 6.37, 11.12], [2.09, 8.92, 11.12], [0.0, 5.1, 11.85], [0.0, 7.64, 11.86], [2.09, 5.1, 13.31], [2.09, 7.64, 13.33], [4.17, 6.4, 14.05], [4.17, 8.89, 14.06], [2.09, 6.43, 15.51], [2.09, 8.88, 15.55], [4.17, 5.15, 16.13], [4.17, 7.66, 16.41], [2.08, 5.17, 17.63], [2.08, 7.63, 18.44], [4.17, 6.25, 18.45], [4.17, 9.07, 18.63], [2.09, 11.46, 6.79], [2.09, 14.02, 6.79], [4.18, 10.19, 7.39], [4.17, 12.74, 7.31], [2.09, 10.19, 8.93], [2.09, 12.74, 8.95], [4.18, 11.47, 9.64], [4.17, 14.01, 9.64], [2.09, 11.47, 11.12], [2.09, 14.01, 11.12], [0.0, 10.19, 11.85], [0.0, 12.74, 11.86], [2.09, 10.19, 13.31], [2.09, 12.74, 13.33], [4.17, 11.45, 14.04], [4.17, 14.05, 14.05], [2.08, 11.45, 15.55], [2.09, 14.07, 15.53], [4.17, 10.12, 16.17], [4.17, 12.79, 16.13], [2.08, 10.12, 17.78], [2.08, 12.79, 17.68], [4.17, 11.46, 18.09], [4.17, 13.87, 18.45], [4.16, 1.79, 31.29], [2.08, 7.48, 31.29], [2.08, 3.85, 31.15], [4.16, 5.41, 31.15], [2.07, 1.91, 31.61], [4.16, 7.35, 31.61], [2.08, 5.83, 29.14], [4.16, 3.44, 29.14], [4.16, 15.25, 29.29], [2.08, 1.66, 29.29], [4.16, 5.53, 29.13], [2.07, 3.74, 29.13], [4.16, 1.92, 26.99], [2.08, 7.35, 26.99], [2.08, 3.8, 27.0], [4.16, 5.47, 26.99], [2.07, 1.75, 27.11], [4.16, 7.53, 27.12], [2.08, 5.74, 24.9], [4.16, 3.51, 24.9], [4.16, 15.25, 24.92], [2.08, 1.65, 24.9], [4.16, 5.56, 24.82], [2.07, 3.7, 24.85], [4.17, 1.95, 22.75], [2.08, 7.29, 22.71], [2.08, 3.77, 22.61], [4.16, 5.46, 22.61], [2.08, 1.7, 22.76], [4.16, 7.54, 22.82], [2.08, 5.77, 20.55], [4.17, 3.44, 20.63], [4.16, 15.22, 20.71], [2.08, 1.63, 20.59], [4.17, 5.53, 20.48], [2.08, 3.68, 20.53], [4.16, 9.43, 31.29], [2.08, 15.12, 31.29], [2.08, 11.5, 31.15], [4.16, 13.05, 31.15], [2.07, 9.55, 31.61], [4.16, 15.0, 31.61], [2.08, 13.47, 29.14], [4.16, 11.09, 29.14], [4.16, 7.61, 29.29], [2.08, 9.3, 29.29], [4.16, 13.17, 29.13], [2.07, 11.38, 29.13], [4.16, 9.56, 26.99], [2.08, 15.0, 26.99], [2.08, 11.45, 27.0], [4.16, 13.11, 26.99], [2.07, 9.39, 27.11], [4.16, 15.17, 27.12], [2.08, 13.38, 24.89], [4.16, 11.16, 24.9], [4.17, 7.61, 24.92], [2.08, 9.3, 24.91], [4.16, 13.2, 24.81], [2.07, 11.35, 24.84], [4.17, 9.6, 22.75], [2.08, 14.93, 22.67], [2.08, 11.43, 22.6], [4.16, 13.11, 22.6], [2.08, 9.35, 22.77], [4.16, 15.18, 22.8], [2.08, 13.39, 20.5], [4.16, 11.08, 20.63], [4.16, 7.58, 20.72], [2.08, 9.25, 20.61], [4.17, 13.16, 20.45], [2.08, 11.31, 20.52]], "relaxed_positions_A": [[2.09, 1.26, 6.79], [2.09, 3.83, 6.79], [4.18, 15.29, 7.39], [4.17, 2.55, 7.31], [2.09, 15.29, 8.93], [2.09, 2.55, 8.95], [4.18, 1.28, 9.64], [4.17, 3.81, 9.64], [2.09, 1.28, 11.12], [2.09, 3.82, 11.12], [0.0, 0.0, 11.85], [0.0, 2.55, 11.86], [2.09, 0.0, 13.31], [2.09, 2.55, 13.33], [-0.0, 1.24, 14.08], [4.17, 3.82, 14.06], [2.09, 1.22, 15.59], [2.09, 3.81, 15.58], [-0.0, 0.01, 16.47], [4.17, 2.49, 16.2], [2.08, -0.01, 18.35], [2.08, 2.49, 17.81], [4.17, 1.47, 18.67], [4.17, 3.83, 18.14], [2.09, 6.36, 6.79], [2.09, 8.93, 6.79], [4.18, 5.09, 7.39], [4.17, 7.64, 7.31], [2.09, 5.1, 8.93], [2.09, 7.64, 8.95], [4.18, 6.38, 9.64], [4.17, 8.91, 9.64], [2.09, 6.37, 11.12], [2.09, 8.92, 11.12], [0.0, 5.1, 11.85], [0.0, 7.64, 11.86], [2.09, 5.1, 13.31], [2.09, 7.64, 13.33], [4.17, 6.4, 14.08], [4.18, 8.89, 14.07], [2.09, 6.43, 15.54], [2.09, 8.88, 15.57], [4.17, 5.16, 16.18], [4.17, 7.66, 16.47], [2.08, 5.16, 17.71], [2.08, 7.63, 18.47], [4.17, 6.25, 18.53], [4.17, 9.1, 18.69], [2.09, 11.46, 6.79], [2.09, 14.02, 6.79], [4.18, 10.19, 7.39], [4.17, 12.74, 7.31], [2.09, 10.19, 8.93], [2.09, 12.74, 8.95], [4.18, 11.47, 9.64], [4.17, 14.01, 9.64], [2.09, 11.47, 11.12], [2.09, 14.01, 11.12], [0.0, 10.19, 11.85], [0.0, 12.74, 11.86], [2.09, 10.19, 13.31], [2.09, 12.74, 13.33], [4.17, 11.45, 14.06], [4.17, 14.05, 14.07], [2.09, 11.45, 15.59], [2.09, 14.07, 15.56], [4.17, 10.12, 16.19], [4.17, 12.8, 16.16], [2.08, 10.12, 17.8], [2.08, 12.8, 17.74], [4.17, 11.47, 18.12], [4.17, 13.87, 18.51], [4.17, 1.78, 31.39], [2.08, 7.47, 31.39], [2.08, 3.85, 31.25], [4.17, 5.4, 31.25], [2.08, 1.9, 31.71], [4.17, 7.34, 31.71], [2.08, 5.82, 29.24], [4.17, 3.43, 29.24], [4.17, 15.24, 29.39], [2.08, 1.65, 29.39], [4.17, 5.52, 29.23], [2.08, 3.73, 29.23], [4.17, 1.91, 27.09], [2.08, 7.34, 27.09], [2.08, 3.8, 27.1], [4.17, 5.46, 27.09], [2.08, 1.74, 27.21], [4.17, 7.52, 27.22], [2.08, 5.7, 24.96], [4.17, 3.54, 24.97], [4.17, 15.27, 24.99], [2.08, 1.63, 24.97], [4.17, 5.58, 24.95], [2.08, 3.66, 24.97], [4.17, 1.92, 22.81], [2.08, 7.32, 22.79], [2.08, 3.79, 22.72], [4.17, 5.45, 22.73], [2.08, 1.73, 22.81], [4.17, 7.51, 22.84], [2.08, 5.76, 20.63], [4.17, 3.45, 20.69], [4.17, 15.28, 20.71], [2.08, 1.59, 20.63], [4.17, 5.55, 20.61], [2.08, 3.67, 20.65], [4.17, 9.42, 31.39], [2.08, 15.11, 31.39], [2.08, 11.49, 31.25], [4.17, 13.05, 31.25], [2.08, 9.54, 31.71], [4.17, 14.99, 31.71], [2.08, 13.46, 29.24], [4.17, 11.08, 29.24], [4.17, 7.6, 29.39], [2.08, 9.29, 29.39], [4.17, 13.16, 29.23], [2.08, 11.37, 29.23], [4.17, 9.56, 27.09], [2.08, 14.99, 27.09], [2.08, 11.44, 27.1], [4.17, 13.1, 27.09], [2.08, 9.38, 27.21], [4.17, 15.16, 27.22], [2.08, 13.34, 24.94], [4.17, 11.19, 24.98], [4.17, 7.61, 24.99], [2.08, 9.28, 24.98], [4.17, 13.23, 24.94], [2.08, 11.31, 24.97], [4.17, 9.57, 22.83], [2.08, 14.96, 22.76], [2.08, 11.43, 22.71], [4.17, 13.09, 22.73], [2.08, 9.38, 22.83], [4.17, 15.15, 22.83], [2.08, 13.41, 20.58], [4.17, 11.1, 20.7], [4.17, 7.63, 20.72], [2.08, 9.24, 20.65], [4.17, 13.2, 20.59], [2.08, 11.31, 20.65]], "largest_force_eV_per_A": 0.039}, "run_times": ["structure search with the learned potential PET-MAD and D3 (144 atoms): 229 s on 16 vCPUs (AMD EPYC).", "r²SCAN+rVV10 relaxation of a slab in our DFT code, 5 runs (72 to 144 atoms): 83 to 910 s each on 16 vCPUs (AMD EPYC, Intel Xeon).", "r²SCAN+rVV10 single point of a slab in our DFT code, 5 runs (72 to 144 atoms): 55 to 325 s each on 16 vCPUs (AMD EPYC, Intel Xeon)."]}